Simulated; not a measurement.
{"formula": "Sr2BN2F", "space_group": "Pnma", "property": "vacancy", "of": {"defect": "F vacancy", "charge": 0}, "method": {"name": "r²SCAN supercell, relaxed in a fixed cell", "program": "dft", "known_error": "In 25 pure metals the vacancy's energy was 0.3 eV from the measured one on average and up to 1.1 eV off, and five vacancies other than O's in compounds with a gap were 0.2 to 1.1 eV too low; no alloy or metallic compound was checked, and of magnetic compounds only two oxides, whose O vacancies were 0.3 and 0.9 eV too high."}, "notes": ["It is in a supercell of 72 atoms that repeats every 10.6 Å.", "In the compound the chemical potential of F is at most its element's, and wherever it is lower, the vacancy costs less by as much.", "Only the neutral defect was calculated, though in a crystal with a gap a charged one may cost less.", "The remaining notes are on the crystal's structure and ground state.", "The gap in r²SCAN is typically 20 to 30% too narrow, by our tests."], "structure": {"cell": {"a": 9.865, "b": 3.908, "c": 10.197}, "sites": [["Sr", "4c", 0.0262, 0.25, 0.1616], ["Sr", "4c", 0.1767, 0.25, 0.5201], ["B", "4c", 0.2289, 0.25, 0.8276], ["N", "4c", 0.1472, 0.25, 0.9337], ["N", "4c", 0.3173, 0.25, 0.7293], ["F", "4c", 0.4538, 0.25, 0.1005]], "relaxed_in": "r²SCAN", "starting_structure": "a measured one from the Crystallography Open Database"}, "values": {"formation_energy_with_its_atom_put_in_its_element_eV": 6.8, "the_same_with_no_atom_moved_eV": 6.82, "element_as": "F₂ molecules", "change_of_net_moment_muB": 1.0}, "ground_state": {"method": "r²SCAN", "program": "dft", "energy_above_hull_meV_per_atom": 0, "magnetic_order": "none"}, "notes_on_the_results": {"notes": ["Relaxing moves the nearest atoms: 4 Sr by 0.04 Å outwards; 2 F by 0.01 Å inwards.", "The crystal's gap in r²SCAN is 3.06 eV, and the vacancy leaves 1.0 electrons in it, about 1.7 eV above the valence band.", "A learned potential (PET-OMat) gave DFT its first guess, and found no other low minimum by pushing the atoms around this vacancy."]}, "run_times": {"this_property": ["The learned potential PET-OMat, relaxations of a supercell with a vacancy (71 atoms, 1 defect position): 97 s on 16 vCPUs (AMD EPYC).", "r²SCAN relaxation in a fixed cell, 3 runs (6 k-points): from 21 s (72 atoms, 4 steps) to 46 s (71 atoms, spin-polarised, 5 steps) on 16 vCPUs (AMD EPYC), summing to 99 s.", "r²SCAN single point, 4 runs (71 atoms, spin-polarised): from 26 s (6 k-points) to 97 s (18 k-points) on 16 vCPUs (AMD EPYC), summing to 3.0 min.", "r²SCAN single point, 2 runs (24 atoms): 13 s (18 k-points) and 29 s (54 k-points) on 4 vCPUs (AMD EPYC).", "Together these used 1.7 vCPU-hours.", "Its runs, timed or not, include those on the perfect crystal, but not any shared ones behind its element's energy."]}}